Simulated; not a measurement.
{"formula": "Cr2Rh8Pt", "space_group": "C2/m", "property": "magnetic ground state among collinear orders", "method": {"name": "r²SCAN", "program": "dft", "known_error": "On metals of V to Ni other than oxides and halides in our tests, it told rightly whether a magnet has a net moment or is an antiferromagnet in 82 of 96, made strong magnets' net moments 14% too large on average, and gave moments to 13 of 22 that have no magnetic order. Its competing phases and elements may have used any of our builds. Put on one zero, their energies agreed within 0.13 meV per atom in nine of ten, but about one magnetic run in fifty ended in another state."}, "notes": ["The moments are spins alone, and a site's is that within a sphere whose radius is about 0.4 of its atom's shortest bond.", "A label such as Rh1 counts that element's sites, in the structure's order.", "The values with spin–orbit coupling rest on a further run, with no atom moved and the spins started along c. All the others leave it out.", "r²SCAN puts the magnetic metals Cr, Fe and Co too low in energy beside many of their compounds, so one that has been made can seem unstable, most of all where that element is among its competing phases.", "Plain r²SCAN's moments in the antiferromagnetic metals that we tested were about right where the measured ones are large, but 1 to 2 μB too high where those are about 2 μB or less. Plain r²SCAN also gives moments, small or large, to many metals that have no magnetic order."], "caution": "Some of these results are doubtful; see the notes after them.", "values": {"magnetic_order": "antiferromagnetic", "kind_of_order_is_decided_in_this_method": true, "net_moment_μB_per_formula_unit": 0.0, "site_moments_μB": {"Cr": [2.58, -2.58], "Rh1": [0.03, -0.03], "Rh2": [0.15, -0.15], "Rh3": [0.12, -0.12], "Rh4": [0.12, -0.12]}, "with_spin_orbit": {"sizes_of_spin_moments_μB": {"Cr": 2.58, "Rh": {"from": 0.03, "to": 0.15}}}, "without_it_on_the_same_k_points": {"sizes_of_spin_moments_μB": {"Cr": 2.58, "Rh": {"from": 0.03, "to": 0.15}}}, "list_of_orders": [{"order": "the ground state's order (spins opposed in all of the Cr–Cr pairs at 2.81 Å, all at 4.54 Å and all at 5.96 Å)", "energy_meV_per_magnetic_atom": -19.6}, {"order": "spins opposed in all of the Cr–Cr pairs at 2.81 Å, none at 4.54 Å and none at 5.96 Å", "energy_meV_per_magnetic_atom": -13.3}, {"order": "spins opposed in all of the Cr–Cr pairs at 2.81 Å, all at 4.54 Å and none at 5.96 Å", "energy_meV_per_magnetic_atom": -8.8}, {"order": "parallel spins", "energy_meV_per_magnetic_atom": 0}]}, "structure": {"cell": {"a": 13.678, "b": 3.81, "c": 6.02, "beta": 105.51}, "sites": [["Cr", "4i", 0.2724, 0, 0.3587], ["Rh", "4i", 0.0954, 0, 0.4557], ["Rh", "4i", 0.1824, 0, 0.9077], ["Rh", "4i", 0.359, 0, 0.8087], ["Rh", "4i", 0.4522, 0, 0.2774], ["Pt", "2a", 0, 0, 0]], "relaxed_in": "r²SCAN", "starting_structure": "a calculated one from the Alexandria database"}, "ground_state": {"method": "r²SCAN", "program": "dft", "energy_above_hull_meV_per_atom": 49}, "notes_on_the_results": {"notes": ["By their coarse meshes of k-points, the list's energies can be several meV off.", "Spins are opposed in all of the Cr–Cr pairs at 2.73 Å and in none at 3.81 Å. The spins form alternating (110) layers, 1.7 to 2.0 Å apart.", "This is the lowest state found from 14 collinear starts. The list's distances and energies, per Cr, are from rougher runs with fewer k-points, on the structure relaxed from parallel spins. With the two compared states relaxed and with the full k-points, this state lies 36 meV per Cr below parallel spins. The list leaves out further states, from +4.1 up."]}}